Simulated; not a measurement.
{"formula": "Ni2Zn3Ge", "space_group": "Fd-3m", "property": "surface energy and work function", "of": {"face": "(1 0 0)", "termination": "half a plane of Zn, with Zn at 0.71 Å beneath it as cut"}, "method": {"name": "r²SCAN on a slab", "program": "dft", "known_error": "In our r²SCAN tests, work functions were 0.2 eV too low on average and up to 0.7 (37 faces of 16 crystals), and five elements' mean surface energies within 21% of measurement; compounds' are untested."}, "notes": ["The slab has no spin, so any moment that Ni would take up at the face is left out.", "The surface stress is rough: in our test on one face of a metal, it went from 0.8 to 1.9 N/m with the mesh and the thickness.", "The cut leaves half of one plane on each side, and a face that ends in a whole plane can have very different values.", "The cut breaks 27.7 Zn–Zn (2.80 to 2.87 Å), 20.7 Ni–Zn (2.47 to 2.79 Å), 13.8 Zn–Ge (2.80 Å), 6.9 Ni–Ge (2.36 Å) and 6.9 Ni–Ni (2.69 Å) bonds per nm², for the two new faces together.", "The slab is bare and stoichiometric. A learned potential (PET-OMat) chose its cut and starting positions, from which r²SCAN relaxed it. A reconstruction may have been missed, and no other thickness was tried."], "structure": {"origin_choice": 2, "cell": {"a": 10.756}, "sites": [["Ni", "32e", 0.2136, 0.2136, 0.2136], ["Zn", "48f", 0.441, 0.125, 0.125], ["Ge", "16c", 0, 0, 0]], "relaxed_in": "r²SCAN", "starting_structure": "a calculated one from the Materials Project", "slab": {"atoms": 48, "thickness_A": 10.8, "surface_cell": {"a": 7.61, "b": 7.61, "gamma": 90.0}}}, "values": {"surface_energy_J_per_m2": 1.29, "work_function_eV": 4.34, "tensile_surface_stress_averaged_over_directions_N_per_m": 1.2, "outer_atoms_move_out_from_slab_middle_A": {"Zn": -0.48}}, "ground_state": {"method": "r²SCAN", "program": "dft", "energy_above_hull_meV_per_atom": 13, "magnetic_order": "none"}, "notes_on_the_results": {"notes": ["Another cut of this face gives 1.25 J/m², as the mean of its two sides.", "Another cut of this face gives 1.26 J/m², as the mean of its two sides."]}, "run_times": {"this_property": ["The learned potential PET-OMat, first guess at the structure, which DFT may not use (24 atoms): 14 s on 4 vCPUs (AMD EPYC).", "The learned potential PET-OMat, screening and relaxations of candidate slabs, 4 runs: from 84 s (at most 112 atoms, 1 face) to 2.8 min (at most 139 atoms, 3 faces) on 16 vCPUs, summing to 9.8 min.", "r²SCAN relaxation in a fixed cell (48 atoms, 25 k-points, cell with vacuum, 4 steps): 5.0 min on 4 vCPUs (Intel Xeon Platinum 8175M).", "r²SCAN relaxation in a fixed cell (48 atoms, 25 k-points, cell with vacuum, 5 steps): 6 s on one H100 GPU.", "r²SCAN relaxation in a fixed cell, 5 runs (cell with vacuum): from 31 s (48 atoms, 25 k-points, 4 steps) to 3.0 min (72 atoms, 20 k-points, 5 steps) on 16 vCPUs (AMD EPYC), summing to 7.5 min.", "r²SCAN single point, 8 runs: from 42 s (48 atoms, 64 k-points, cell with vacuum) to 3.8 min (48 atoms, 440 k-points) on 16 vCPUs, summing to 17 min.", "r²SCAN single point, 3 runs: from 2.5 min (24 atoms, 704 k-points) to 5.3 min (24 atoms, 832 k-points) on 4 vCPUs, summing to 12 min.", "Together these used 10 vCPU-hours and 6 s of an H100.", "These runs were for 7 cuts of its faces together."]}}